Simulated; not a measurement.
{"formula": "K2LaNb6Cl18", "space_group": "R-3", "property": "electric field gradients and quadrupole couplings", "method": {"name": "r²SCAN", "program": "dft", "known_error": "In our tests on 74 crystals, none a known magnet or with a U, 83 quadrupole couplings lay typically 10% from the measured ones, but small ones can be far off, and in four salts with nearly degenerate d orbitals Fe's Mössbauer splittings were mostly 1.6 to 3 times too large."}, "notes": ["The gradients are for atoms at rest. Vzz is the tensor's principal value of largest size. A coupling is the size of eQVzz/h, for the isotope's tabulated quadrupole moment Q (Stone, IAEA, INDC(NDS)-0833, 2021). A site's number counts its element's sites in the structure's order.", "The gradients are those of the magnetic state, whose order, uneven filling of the orbitals or slight distortion can give a site a gradient or an asymmetry that the structure's symmetry forbids. Where it makes a site's atoms differ, the largest is given. An NQR line leaves out the hyperfine field of that order, which would split it.", "The remaining notes are on the crystal's structure and ground state.", "r²SCAN can choose the wrong magnetic order, or give one to a crystal that really has none."], "caution": "Some of these results are doubtful; see the notes after them.", "structure": {"cell": {"a": 9.442, "c": 25.891}, "sites": [["K", "6c", 0, 0, 0.2799], ["La", "3a", 0, 0, 0], ["Nb", "18f", 0.0351, 0.1956, 0.5438], ["Cl", "18f", 0.0382, 0.2621, 0.9384], ["Cl", "18f", 0.0408, 0.226, 0.3909], ["Cl", "18f", 0.0624, 0.2458, 0.1672]], "relaxed_in": "r²SCAN", "starting_structure": "a guess, made by putting other elements into another crystal's structure, and relaxing or resizing it with learned potentials"}, "values": {"sites": {"K": {"Vzz_1e21_V_per_m2": 0.188, "asymmetry": 0.0, "isotope": "39K", "quadrupole_coupling_size_MHz": 0.275, "highest_NQR_line_MHz": 0.137}, "La": {"Vzz_1e21_V_per_m2": -0.086, "asymmetry": 0.0, "isotope": "139La", "quadrupole_coupling_size_MHz": 0.43, "highest_NQR_line_MHz": 0.092}, "Nb": {"Vzz_1e21_V_per_m2": -6.58, "asymmetry": 0.36, "isotope": "93Nb", "quadrupole_coupling_size_MHz": 50.9, "highest_NQR_line_MHz": 8.4}, "Cl1": {"Vzz_1e21_V_per_m2": 8.4, "asymmetry": 0.52, "Vzz_axis": "towards a neighbouring Nb", "isotope": "35Cl", "quadrupole_coupling_size_MHz": 16.6, "highest_NQR_line_MHz": 8.66}, "Cl2": {"Vzz_1e21_V_per_m2": 7.68, "asymmetry": 0.91, "Vzz_axis": "at 35° to its shortest bond (to Nb)", "isotope": "35Cl", "quadrupole_coupling_size_MHz": 15.2, "highest_NQR_line_MHz": 8.58}, "Cl3": {"Vzz_1e21_V_per_m2": -7.92, "asymmetry": 0.74, "Vzz_axis": "at 88° to its shortest bond (to Nb)", "isotope": "35Cl", "quadrupole_coupling_size_MHz": 15.6, "highest_NQR_line_MHz": 8.5}}}, "ground_state": {"method": "r²SCAN", "program": "dft", "energy_above_hull_meV_per_atom": 12, "magnetic_order": "ferromagnetic", "kind_of_order_is_decided_in_this_method": false}, "notes_on_the_results": {"notes": ["By Löwdin's projections, Cl1's p orbital along the axis of Vzz holds 1.74 electrons, and the two across it 1.89 each on average; Cl2's p orbital along the axis of Vzz holds 1.72 electrons, and the two across it 1.84 each on average; Cl3's p orbital along the axis of Vzz holds 1.87 electrons, and the two across it 1.73 each on average. These counts move charge from anions to cations, so they compare only between sites with like neighbours, and to about 0.03 electron. In our tests an imbalance of under 0.2 electron followed the gradient poorly.", "Where the asymmetry is near 1, Vzz's sign and axis say little.", "The remaining notes are on the crystal's structure and ground state.", "In r²SCAN, a gap as narrow as this crystal's is often half the real one, or less."]}, "run_times": {"this_property": ["r²SCAN single point with electric field gradients (27 atoms, 4×4×4 k-mesh, spin-polarised): 45 s on 16 vCPUs (Intel Xeon).", "r²SCAN single point (27 atoms, 4×4×4 k-mesh, spin-polarised): 48 s on 16 vCPUs (Intel Xeon).", "Together these used 25 vCPU-minutes."]}}